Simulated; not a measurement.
{"formula": "Mn3SnO8", "space_group": "R-3m", "property": "band gap", "method": {"name": "HSE06, without phonons or spin–orbit coupling, but for the values that name the coupling", "program": "dft", "known_error": "In our tests on 44 magnetic insulators of 3d metals, HSE06 missed the measured gap, mostly an edge of absorption, by 0.7 eV on average, and was usually too wide."}, "notes": ["Whether the gap is direct is judged in the zone of the magnetic cell, which is twice as large as the crystal's primitive cell and folds its bands.", "Excitations within a partly filled d shell can absorb light far below this gap.", "That is with the moments along c, and is only an estimate, since a magnet's band edges may be other states in the two methods.", "The remaining notes are on the crystal's structure and ground state.", "r²SCAN+U can choose the wrong magnetic order, or give one to a crystal that really has none."], "structure": {"cell": {"a": 5.705, "c": 15.181}, "sites": [["Mn", "9d", 0.5, 0, 0.5], ["Sn", "3a", 0, 0, 0], ["O", "6c", 0, 0, 0.2305], ["O", "18h", 0.1519, 0.8481, 0.0953]], "relaxed_in": "r²SCAN+U (U = 1.7 eV on Mn)", "starting_structure": "a calculated one from the Alexandria database"}, "values": {"band_gap_eV": 3.58, "gap_type": "indirect, but nearly direct", "least_direct_gap_eV": 3.6, "band_gap_with_spin_orbit_eV": 3.58, "sizes_of_the_largest_moments_within_atomic_spheres_μB": {"Mn": 2.7}}, "ground_state": {"method": "r²SCAN+U", "program": "dft", "energy_above_hull_meV_per_atom": 143, "band_gap_eV": 2.39, "band_gap_with_spin_orbit_eV": 2.39, "magnetic_order": "antiferromagnetic"}, "notes_on_the_results": {"notes": ["Spin–orbit coupling doesn't change the gap in r²SCAN+U on this structure, and so is taken not to change HSE06's.", "The remaining notes are on the crystal's structure and ground state.", "Another structure of this formula, one from the Materials Project in space group P6_3mc, lies 78 meV per atom below the crystal."]}, "run_times": {"this_property": ["HSE06 single point (24 atoms, 32 k-points, spin-polarised): 45 s on 16 vCPUs (Intel Xeon)."]}}